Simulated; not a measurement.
{"formula": "Hf4NbC5", "space_group": "I4/m", "property": "optical response and colour of a metal", "method": {"name": "r²SCAN", "program": "dft", "known_error": "In our tests on 21 metals, its reflectance near 633 nm missed the measured one by 4 percentage points in the median, but by 19 to 28 in copper, TiN and AuAl₂, and in an earlier test by 38 in VN."}, "notes": ["The spectrum is that of independent particles, without local fields or spin–orbit coupling. The free electrons' damping isn't calculated, but taken as 0.1 eV. The transitions between bands are smeared by 0.1 eV, and their lifetimes, which would smooth peaks and dips, are left out.", "A reflectance is a flat surface's at normal incidence, and the colour is that of its mirror reflection in daylight. They and ε are means over polarisations. The film is free-standing and has that mean ε, and the sunlight is AM1.5G. The sphere is far smaller than the wavelength, and a value for a range is a mean over photon energy.", "The lowest plasmon is taken as the first energy at which ε₁ rises through zero with an ε₂ under 2, or under 5 if that zero is sharp. The strongest peak of energy loss can lie far higher. Over 8 eV ε₁ often grazes zero, so the plasmon can be many eV wide, and another zero could have counted. Its energy hasn't been tested against measurement."], "values": {"unscreened_plasma_energy_of_free_electrons_eV": 4.71, "polarisation_of_plasmon_and_onset": "none, as they are those of the mean ε", "lowest_plasmon_eV": 16.82, "interband_onset_eV": null, "reflectance_percent": {"450 nm": 39, "550 nm": 41, "633 nm": 41, "650 nm": 41}, "permittivity_at_633_nm": {"ε1": 8.3, "ε2": 13}, "interband_ε2": {"0.5 eV": 15, "0.75 eV": 11, "1 eV": 8.4, "1.25 eV": 7.9, "1.5 eV": 8.4, "2 eV": 13, "3 eV": 12, "5 eV": 11}, "colour_CIELAB": {"L*": 70, "a*": 0, "b*": 2, "C*": 2}, "sunlight_absorbed_by_an_opaque_piece_percent": 54, "daylight_through_a_10_nm_film_percent": 33, "width_of_hyperbolic_range_eV": 0.0, "absorption_of_a_small_sphere_in_water_um2_per_um3": {"400 to 700 nm": 12, "700 to 1350 nm": 9.4}, "mean_interband_ε2_from_800_to_2500_nm": 9.5}, "structure": {"cell": {"a": 7.279, "c": 4.606}, "sites": [["Hf", "8h", 0.2004, 0.4005, 0], ["Nb", "2a", 0, 0, 0], ["C", "2b", 0, 0, 0.5], ["C", "8h", 0.0992, 0.7037, 0]], "relaxed_in": "r²SCAN", "starting_structure": "a calculated one from the Alexandria database"}, "ground_state": {"method": "r²SCAN", "program": "dft", "energy_above_hull_meV_per_atom": 2, "magnetic_order": "none"}, "notes_on_the_results": {"notes": ["The mean ε₁ first rises through zero at 1.23 eV, but with an ε₂ of 9.2 that is too damped to count as a plasmon. The lowest zero that is sharp, or has little loss, is the plasmon at 16.82 eV.", "Up to 8 eV, the mean ε₂ of the transitions between bands has a local peak of 13 at 2.1 eV. It is already over 1 at 0.3 eV, the lowest energy that is looked at, so no onset is given. A clear window, in which it stays under 1 just above the plasmon, is looked for only where the plasmon lies under 5 eV.", "Between 0.5 and 5 eV, a small sphere of it in water absorbs with its most prominent peak at 1.18 eV, where its cross-section for each volume is 13 μm² per μm³ and ε is −1.6 + 9.4i for the polarisation that absorbs most. By 5 eV that cross-section has risen further, to 40. The sphere's plasmon needs ε₁ near −3.5 and a small ε₂.", "From 7.54 eV to 7.85 eV, ε₁ is negative for one polarisation and positive for another, and that is the widest of several such stretches. But to count as hyperbolic it has to be larger in size than ε₂ in both, and no such range is 0.05 eV wide. Within that stretch it comes nearest at 7.75 eV, where ε is 0.19 + 7.2i across c and −0.17 + 6.6i along c."]}, "run_times": {"this_property": ["r²SCAN single point with independent-particle optics (10 atoms, 500 k-points, 65 empty bands): 37 min on 4 vCPUs (AMD EPYC)."]}}